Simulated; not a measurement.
{"formula": "ZrGe2O6", "space_group": "C2/c", "property": "orbital make-up of the electronic states", "method": {"name": "r²SCAN, with Löwdin's projections of the states", "program": "our DFT code", "known_error": "In our tests on 61 crystals, our DFT code and VASP agreed within 0.05 eV on a centre and 1 point on a share nine times in ten, but another choice of orbitals often changes a share by 10 to 60% of itself, and typically moves a centre by 0.1 eV, or by 0.3 for an early metal's d and 0.7 for a metal's p."}, "notes": ["Our DFT code projects the states on free atoms' orbitals, made orthogonal by Löwdin's method, and our own script averages over energy, so counts and shares are approximate.", "A shell's centre is the mean energy of the middle 80% of its filled states, over all its element's atoms, and its marks are the means around their 10% and 90% points. Its count includes its share of the bonds, so a formally empty shell has one too.", "What a shell has below the lowest energy that is counted, as in the 2s bands of N, O and F, is left out, so its count can be short.", "Energies are from the valence-band top, and states are counted down to −12 eV, or −17 for Ge 4s. A shell may have gaps between its marks, so its centre is a mean and needn't be a level. Weight in a distant band can pull a mark far out, and the centre too.", "The shares of the highest filled and the lowest empty state are means over any states that are degenerate with them. Those within 0.3 eV can differ, since a flatter band nearby can outweigh that state.", "The rest of the states lies in shells that aren't named, such as most elements' outer s, or in no orbital, as between the atoms. At the lowest empty state it is so large that the named shells are a poor description. Most metals' empty p shells aren't projected on, so their neighbours' counts and shares take in part of that weight.", "The remaining notes are on the crystal's structure and ground state.", "The gap in r²SCAN is typically 20 to 30% too narrow, by our tests."], "structure": {"cell": {"a": 10.239, "b": 9.358, "c": 5.659, "beta": 109.38}, "sites": [["Zr", "4e", 0, 0.1094, 0.25], ["Ge", "8f", 0.2014, 0.4182, 0.2507], ["O", "8f", 0.1159, 0.0618, 0.6303], ["O", "8f", 0.1339, 0.492, 0.9538], ["O", "8f", 0.1455, 0.2426, 0.23]], "relaxed_in": "r²SCAN", "starting_structure": "a calculated one from the Alexandria database"}, "values": {"filled_shells": {"Zr 4d": {"electrons_per_atom": 1.7, "centre_eV": -2.85, "lower_mark_eV": -5.1, "upper_mark_eV": -0.9}, "Ge 4s": {"electrons_per_atom": 0.5, "centre_eV": -7.02, "lower_mark_eV": -8.2, "upper_mark_eV": -5.1}, "Ge 4p": {"electrons_per_atom": 0.9, "centre_eV": -3.75, "lower_mark_eV": -5.3, "upper_mark_eV": -1.6}, "O 2p": {"electrons_per_atom": 5.0, "centre_eV": -1.96, "lower_mark_eV": -5.1, "upper_mark_eV": -0.4}}, "shares_within_0.3_eV_of_the_valence_band_top_percent": {"O 2p": 97, "Zr 4d": 1, "the rest": 1}, "shares_within_0.3_eV_of_the_conduction_band_bottom_percent": {"Ge 4s": 33, "Zr 4d": 30, "O 2p": 10, "Ge 4p": 4, "the rest": 23}, "shares_of_the_highest_filled_state_percent": {"O 2p": 98, "Zr 4d": 1, "the rest": 1}, "shares_of_the_lowest_empty_state_percent": {"Ge 4s": 36, "O 2p": 11, "Zr 4d": 7, "Ge 4p": 2, "the rest": 44}}, "ground_state": {"method": "r²SCAN", "program": "our DFT code", "energy_above_hull_meV_per_atom": 69, "magnetic_order": "none"}, "run_times": {"this_property": ["Our DFT code, r²SCAN single point with density of states (18 atoms, 80 k-points, 891-point k-mesh for the density of states): 34 s on 16 vCPUs (AMD EPYC)."]}}